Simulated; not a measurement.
{"formula": "C3H6N7NaO2", "space_group": "C2/c", "property": "surface energy and band edges", "of": {"face": "(1 0 -1)", "terminations": ["N, with HN (out of H2N) at 0.13 Å, NO (out of HNO2) at 0.62 Å and HN at 0.79 Å beneath it as cut", "HO (out of HNO2), with H (out of H2N) at 0.42 Å, Na at 0.88 Å, N at 1.19 Å, H2N at 1.33 Å, HNO2 at 1.79 Å and HN at 1.98 Å beneath it as cut"]}, "method": {"name": "r²SCAN+rVV10 on a slab", "program": "dft"}, "notes": ["The cut isn't flat, but goes round some atoms.", "The cut breaks 2.9 Na–O (2.36 Å) and 1.5 Na–N (2.61 Å) bonds per nm², besides 5.8 H···N (1.79 to 1.95 Å) hydrogen bonds, for the two new faces together.", "The slab's two sides differ, so its energy and stress are their means, and any pair of numbers is in the order of the terminations.", "The slab is bare and stoichiometric. A learned potential (PET-OMat) chose its cut.", "The remaining notes are on the crystal's structure and ground state.", "The gap in r²SCAN+rVV10 is typically 20 to 30% too narrow, by our tests."], "caution": "Some of these results are doubtful; see the notes after them.", "values": {"mean_surface_energy_J_per_m2": null, "ionisation_energy_eV": null, "electron_affinity_eV": null}, "structure": {"cell": {"a": 12.855, "b": 10.727, "c": 12.511, "beta": 119.43}, "sites": [["Na", "4a", 0, 0, 0], ["Na", "4e", 0, 0.0069, 0.25], ["C", "8f", 0.0028, 0.4866, 0.8769], ["C", "8f", 0.1714, 0.3464, 0.7103], ["C", "8f", 0.2117, 0.4558, 0.2291], ["O", "8f", 0.0827, 0.1407, 0.4215], ["O", "8f", 0.0818, 0.1356, 0.9116], ["N", "8f", 0.0509, 0.4002, 0.4018], ["N", "8f", 0.0837, 0.3962, 0.9149], ["N", "8f", 0.1191, 0.4617, 0.6832], ["N", "8f", 0.1687, 0.4226, 0.4585], ["N", "8f", 0.1877, 0.4572, 0.966], ["N", "8f", 0.1868, 0.0164, 0.2194], ["N", "8f", 0.2129, 0.1429, 0.2315], ["H", "8f", 0.0542, 0.2269, 0.4045], ["H", "8f", 0.0831, 0.227, 0.9147], ["H", "8f", 0.1205, 0.2609, 0.6853], ["H", "8f", 0.1663, 0.1102, 0.9583], ["H", "8f", 0.1696, 0.1457, 0.4609], ["H", "8f", 0.1976, 0.356, 0.2215]], "relaxed_in": "r²SCAN+rVV10", "starting_structure": "a measured one from the Crystallography Open Database", "slab": {"atoms": 228, "thickness_A": 16.4, "surface_cell": {"a": 10.73, "b": 12.8, "gamma": 90.0}}}, "ground_state": {"method": "r²SCAN+rVV10", "program": "dft", "energy_above_hull_meV_per_atom": 222, "magnetic_order": "none"}, "notes_on_the_results": {"notes": ["As cut, the slab has an electric field inside, from a polar cut or from charge that passes between its sides, and it wasn't relaxed. Another termination of this face needn't have one. Such a field tilts a slab's levels, and makes its energy depend on its thickness. So its figures are unreliable, and none is given as a value."], "on_the_method": {"known_error": "None applies, since it gives no value."}}, "run_times": {"this_property": ["The learned potential PET-OMat, first guess at the structure, which DFT may not use (76 atoms): 35 s on 4 vCPUs (Intel Xeon).", "The learned potential PET-OMat, screening and relaxations of candidate slabs, 9 runs: from 7 s (at most 128 atoms) to 17 min (at most 200 atoms, 7 faces) on 16 vCPUs, summing to 60 min.", "r²SCAN+rVV10 single point, 29 runs: from 14 s (76 atoms, 30 k-points) to 9.9 min (228 atoms, 35 k-points, cell with vacuum) on 16 vCPUs, summing to 57 min.", "r²SCAN+rVV10 relaxation in a fixed cell, 7 runs (cell with vacuum): from 81 s (152 atoms, 2 k-points, 14 steps) to 6.1 min (152 atoms, 4 k-points, 43 steps) on 16 vCPUs (AMD EPYC), summing to 18 min.", "r²SCAN+rVV10 single point with band energies, 5 runs: from 5 s (76 atoms, 9 k-points, bands at 1 k-point) to 4.0 min (228 atoms, 6 k-points, bands at 17 k-points, cell with vacuum) on 16 vCPUs, summing to 10 min.", "HSE06 single point with band energies (76 atoms, 9 k-points, bands at 1 k-point): 23 s on 16 vCPUs (AMD EPYC).", "HSE06 single point, 3 runs (152 atoms, 2 k-points, cell with vacuum): 94 s to 2.0 min each on 16 vCPUs (AMD EPYC), summing to 5.2 min.", "Together these used 40 vCPU-hours.", "These runs were for 9 cuts of its faces together."]}}